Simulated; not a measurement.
{"formula": "Ba8P3NBr4", "space_group": "R-3m", "property": "band gap", "method": {"name": "HSE06, without phonons or spin–orbit coupling, but for the values that name the coupling", "program": "dft", "known_error": "In our tests on 150 semiconductors to which it gave 1 to 4 eV, HSE06 missed the measured gap by 0.3 eV on average, and was up to about 1 eV too narrow in ionic ones."}, "notes": ["Whether the gap is direct is left open, since the calculated cell is nearly 4 copies of a smaller one, whose bands it folds together."], "structure": {"cell": {"a": 9.076, "c": 23.511}, "sites": [["Ba", "6c", 0, 0, 0.2388], ["Ba", "18h", 0.1553, 0.8447, 0.5677], ["P", "9d", 0.5, 0, 0.5], ["N", "3b", 0, 0, 0.5], ["Br", "3a", 0, 0, 0], ["Br", "9e", 0.5, 0, 0]], "relaxed_in": "r²SCAN+rVV10", "starting_structure": "a calculated one from the Alexandria database"}, "values": {"band_gap_eV": 1.78, "gap_type": null, "least_direct_gap_eV": null, "band_gap_with_spin_orbit_eV": 1.74}, "ground_state": {"method": "r²SCAN+rVV10", "program": "dft", "energy_above_hull_meV_per_atom": 36, "band_gap_eV": 1.24, "magnetic_order": "none"}, "notes_on_the_results": {"notes": ["The gap with spin–orbit coupling is HSE06's, less the 0.04 eV that the coupling takes from the gap in r²SCAN on this structure."]}, "run_times": {"this_property": ["HSE06 single point with band energies (16 atoms, 3×3×3 k-mesh, bands at 3 k-points): 30 s on 16 vCPUs (Intel Xeon).", "r²SCAN single point, 2 runs (16 atoms): 7 s (16 k-points) and 15 s (4×4×4 k-mesh) on 4 vCPUs (Intel Xeon).", "r²SCAN single point with band energies (16 atoms, 16 k-points, bands at 28 k-points): 7 s on 16 vCPUs (Intel Xeon).", "r²SCAN single point with band energies (16 atoms, 16 k-points, bands at 3 k-points): 9 s on 4 vCPUs (Intel Xeon).", "r²SCAN+SOC single point with band energies (16 atoms, 16 k-points, with a search for the band edges over many further k-points): 22 s on 16 vCPUs (Intel Xeon).", "Together these used 18 vCPU-minutes.", "Of these, the runs added for a study of the band edges with spin–orbit coupling (methods run: r²SCAN, r²SCAN+SOC) used 9.8 vCPU-minutes.", "A calculation may also rest on runs that weren't added for it."]}}